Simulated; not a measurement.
{"formula": "Fr2KScBr6", "space_group": "Fm-3m", "property": "refractive index and optical absorption", "method": {"name": "r²SCAN+rVV10 by independent particles, moved to HSE06's gap, without excitons, local fields, phonons or spin–orbit coupling", "program": "dft", "known_error": "In our tests on 54 crystals with direct gaps over 1.2 eV, it missed the refractive index measured below the gap by 3% on average, while Abbe numbers were about a quarter too high, and absorption near the edge was often only half the measured."}, "notes": ["The onsets rest on HSE06's gap, which is too narrow in such halides, and leave out excitons, which lower a real edge and so take back part of that error. In our tests on five, that gap lay from 1.5 eV under the measured edge of absorption to 0.3 above it.", "The remaining notes are on the crystal's structure and ground state.", "Nearly all the compounds of Fr from which the hull is built are copies of like elements' compounds, so a missing competing phase is likelier than usual.", "The gap of a halide in r²SCAN+rVV10 is typically 25 to 35% too narrow, by our tests."], "caution": "Some of these results are doubtful; see the notes after them.", "structure": {"cell": {"a": 11.41}, "sites": [["Fr", "8c", 0.25, 0.25, 0.25], ["K", "4a", 0, 0, 0], ["Sc", "4b", 0.5, 0.5, 0.5], ["Br", "24e", 0.269, 0, 0]], "relaxed_in": "r²SCAN+rVV10", "starting_structure": "a guess, made by putting other elements into another crystal's structure, with its cell estimated from like compounds, by learned potentials and a fit to DFT's volumes"}, "values": {"refractive_index_at_long_wavelengths": 1.76, "electronic_permittivity": 3.11, "refractive_index_at_589_nm": 1.8, "abbe_number": 29, "onset_of_direct_absorption_at_1_per_μm_eV": 4.89, "onset_above_band_gap_eV": 0.2, "onset_of_direct_absorption_at_10_per_μm_eV": 5.04, "direct_absorption_at_589_nm_per_μm": 0, "efficiency_of_an_ideal_solar_cell_0.5_μm_thick_by_direct_absorption_percent": 0.0}, "ground_state": {"method": "r²SCAN+rVV10", "program": "dft", "energy_above_hull_meV_per_atom": 4, "magnetic_order": "none"}, "notes_on_the_results": {"notes": ["Every transition is moved up by 1.00 eV, which makes the least direct gap 4.71 eV, as in HSE06. That is also its band gap, to within 0.02 eV.", "The transition across r²SCAN+rVV10's least direct gap, at X, is forbidden or nearly so: its Kane energy 2|p|²/m is under 0.01 eV. The first transition at that point whose mean Kane energy is 1 eV or more lies 0.41 eV higher.", "Up to 12 eV, the mean ε₂, smoothed by 0.1 eV, has peaks of 3.3 at 5.4 eV, 3.1 at 6.6 eV, 5.1 at 8.0 eV and 3.1 at 11.0 eV.", "Spin–orbit coupling, which is left out, narrows the least direct gap by 0.09 eV, and may move the onsets by as much."]}, "run_times": {"this_property": ["HSE06 single point with band energies (10 atoms, 16 k-points, bands at 2 k-points): 19 s on 16 vCPUs (Intel Xeon).", "r²SCAN+rVV10 single point with independent-particle optics, 2 runs (10 atoms, 4×4×4 k-mesh): 42 s (1 k-point for the optics, 35 empty bands) and 3.6 min (68 empty bands, k·p interpolation between the k-points) on 4 vCPUs (Intel Xeon).", "Together these used 22 vCPU-minutes."]}}